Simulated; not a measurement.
{"formula": "Np2TcIr3P4", "space_group": "P-4m2", "property": "relaxed structure and formation energy", "method": {"name": "r²SCAN", "program": "dft", "known_error": "On compounds of Pa to Cm in our tests, with or without rVV10, it missed over 50 measured formation enthalpies by 0.07 to 0.08 eV per atom and 147 volumes by 2.2% on average."}, "notes": ["A learned potential took the relaxation's first steps, and DFT finished it. No distortion of lower symmetry was looked for, except any that an order of spins or orbitals brings, so the crystal may be unstable against one.", "The values with spin–orbit coupling rest on a further run, with no atom moved and the spins started along c. All the others leave it out. With Pa to Cm we haven't tested the coupling's effect on the formation energy against measurement, and it can differ much between functionals and between programs.", "The hull is built from a list of measured and predicted phases of these elements, in the same method. Most of those were relaxed by a learned potential and then loosely by DFT, which in a few left the potential's cell as it was.", "In our tests the cohesive energies of 22 transition metals missed by 0.4 eV per atom on average, and a compound carries its elements' errors in proportion.", "In our tests the cohesive energies of Th to Cm missed by up to 1 eV per atom.", "The density takes Tc's mass number as 98.", "The states at the Fermi level are averaged over about 0.1 eV.", "A label such as Ir1 counts that element's sites, in the structure's order.", "Our list of phases has no other structure of this formula, so none was compared.", "A partly filled 5f shell has several states in r²SCAN, and a calculation can end in one that is up to 0.1 eV per atom above the lowest, with another gap and another ranking of the magnetic orders. In our tests, r²SCAN's volumes for metals with moments on uranium, plutonium or americium ran from 6% too small to 15% too large.", "The moments on neptunium are the spins alone, without the orbital moment, which opposes the spin and is usually as large or larger. The real moments on neptunium, and their order, may be quite different, and in many such metals they vanish.", "DFT can miss strong correlation in the 5f bands of neptunium, so the real states at the Fermi level may be quite different.", "r²SCAN can give a metal moments that are too large, or that the real one lacks, and can choose the wrong order."], "caution": "Some of these results are doubtful; see the notes after them.", "structure": {"cell": {"a": 4.193, "c": 9.348}, "sites": [["Np", "2g", 0, 0.5, 0.2607], ["Tc", "1a", 0, 0, 0], ["Ir", "1b", 0.5, 0.5, 0], ["Ir", "2g", 0, 0.5, 0.6138], ["P", "1c", 0.5, 0.5, 0.5], ["P", "1d", 0, 0, 0.5], ["P", "2g", 0, 0.5, 0.8708]], "relaxed_in": "r²SCAN", "before_relaxation": {"source": "a calculated one from the Alexandria database", "space_group": "P-4m2", "cell": {"a": 4.184, "c": 9.363}, "sites": [["Np", "2g", 0, 0.5, 0.2598], ["Tc", "1a", 0, 0, 0], ["Ir", "1b", 0.5, 0.5, 0], ["Ir", "2g", 0, 0.5, 0.6152], ["P", "1c", 0.5, 0.5, 0.5], ["P", "1d", 0, 0, 0.5], ["P", "2g", 0, 0.5, 0.8687]]}}, "values": {"formation_energy_eV_per_atom": -1.038, "energy_above_hull_meV_per_atom": 0, "cohesive_energy_eV_per_atom": 6.03, "band_gap_eV": 0.0, "states_at_fermi_level_per_eV_per_atom": 0.35, "unenhanced_sommerfeld_coefficient_mJ_per_K2_per_mol_of_atoms": 0.83, "density_g_per_cm3": 12.86, "volume_Å3_per_atom": 16.43, "magnetic_order": "antiferromagnetic", "kind_of_order_is_decided_in_this_method": true, "net_moment_μB_per_formula_unit": 0.0, "formation_energy_with_spin_orbit_eV_per_atom": -1.006, "band_gap_with_spin_orbit_eV": 0.0, "states_at_fermi_level_with_spin_orbit_per_eV_per_atom": 0.42, "dimensions_of_bonding": 3, "is_polar": false, "nearest_neighbours_Å": {"Ir–P": 2.35, "Tc–P": 2.42, "Np–P": 3.07}, "neighbours": {"Np": "8 P (4 at 3.07 and 4 at 3.21 Å), 7 Ir (4 at 3.19, 2 at 3.21 and 1 at 3.30 Å) and 2 Tc at 3.21 Å [1 more P at 3.65 Å]", "Tc": "4 P at 2.42 Å, 4 Ir at 2.96 Å and 4 Np at 3.21 Å [TcP₄ tetrahedron, angles 104 to 120°]", "Ir1": "4 P at 2.42 Å, 4 Tc at 2.96 Å and 4 Np at 3.21 Å [IrP₄ tetrahedron, angles 104 to 120°]", "Ir2": "5 P (4 at 2.35 and 1 at 2.40 Å) and 5 Np (4 at 3.19 and 1 at 3.30 Å) [distorted IrP₅ square pyramid]", "P1 and P2": "4 Ir at 2.35 Å and 4 Np at 3.07 Å", "P3": "3 Ir (1 at 2.40 and 2 at 2.42 Å), 2 Tc at 2.42 Å and 4 Np at 3.21 Å"}, "shortest_distances_of_other_pairs_Å": {"Ir–Ir": 3.65}, "lowest_mixture_of_other_formulas": [{"formula": "NpIrP", "space_group": "I4_1md", "share_of_atoms": 0.6, "formation_energy_eV_per_atom": -1.187, "structure_is_from": "our own calculations"}, {"formula": "IrP2", "space_group": "P2_1/c", "share_of_atoms": 0.225, "formation_energy_eV_per_atom": -0.829, "structure_is_from": "the Materials Project"}, {"formula": "Tc3P2", "space_group": "Pnma", "share_of_atoms": 0.125, "formation_energy_eV_per_atom": -0.56, "structure_is_from": "OQMD"}, {"formula": "TcIr", "space_group": "Pmma", "share_of_atoms": 0.05, "formation_energy_eV_per_atom": -0.326, "structure_is_from": "OQMD"}], "energy_above_that_mixture_meV_per_atom": -53}, "notes_on_the_results": {"notes": ["Through its 8 P, Np shares faces with 4 Np and 5 Ir, edges with 4 Np, 2 Tc and 2 Ir, and corners with 4 Np, 4 Tc and 8 Ir. Through its 4 P, Tc shares edges with 4 Np and 4 Ir, and corners with 8 Np, 4 Tc (Tc–P–Tc 120°) and 4 Ir. Through its 4 P, Ir1 shares edges with 4 Np and 4 Tc, and corners with 8 Np and 8 Ir (Ir–P–Ir 120°). Through its 5 P, Ir2 shares faces with 5 Np, edges with 4 Ir, and corners with 4 Np, 2 Tc and 6 Ir (Ir–P–Ir 120 to 126°).", "The formation energy is relative to α-Np, hcp Tc, fcc Ir and black P (measured enthalpies usually start from red P or else from white P, which lies higher).", "Technetium and neptunium have no stable isotopes, so this crystal is radioactive.", "In its magnetic order, a distortion strains the crystal by up to 0.3% and shifts atoms by up to 0.02 Å, which is averaged out in the structure that is given."]}, "run_times": {"relaxation_and_ground_state": ["The learned potential PET-OMat, first guess at the structure, which DFT may not use (10 atoms): 8 s on 4 vCPUs (Intel Xeon).", "r²SCAN single point, 6 runs (10 atoms, spin-polarised): from 34 s (64 k-points) to 3.2 min (294 k-points, light settings) on 4 vCPUs (Intel Xeon), summing to 13 min.", "r²SCAN single point, 12 runs (spin-polarised): from 80 s (10 atoms, 576 k-points) to 5.0 min (20 atoms, 294 k-points) on 16 vCPUs, summing to 31 min.", "r²SCAN relaxation, 4 runs (spin-polarised): from 51 s (10 atoms, 256 k-points, 7 steps) to 23 min (20 atoms, 126 k-points, 8 steps) on 16 vCPUs, summing to 34 min.", "r²SCAN single point with band energies (20 atoms, 300 k-points, bands at 222 k-points, spin-polarised): 9.1 min on 16 vCPUs (Intel Xeon).", "r²SCAN single point with density of states (20 atoms, 72 k-points, 576-point k-mesh for the density of states, spin-polarised): 49 s on 16 vCPUs (AMD EPYC).", "r²SCAN+SOC single point with density of states (20 atoms, 72 k-points, 576-point k-mesh for the density of states): 37 min on 16 vCPUs (Intel Xeon).", "Together these used 31 vCPU-hours."]}}